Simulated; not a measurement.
{"formula": "C12H8N4O", "space_group": "Fdd2", "property": "orbital make-up of the electronic states", "method": {"name": "r²SCAN+rVV10, with Löwdin's projections of the states", "program": "our DFT code", "known_error": "In our tests on 61 crystals, our DFT code and VASP agreed within 0.05 eV on a centre and 1 point on a share nine times in ten, but another choice of orbitals often changes a share by 10 to 60% of itself, and typically moves a centre by 0.1 eV, or by 0.3 for an early metal's d and 0.7 for a metal's p."}, "notes": ["Our DFT code projects the states on free atoms' orbitals, made orthogonal by Löwdin's method, and our own script averages over energy, so counts and shares are approximate.", "A shell's centre is the mean energy of the middle 80% of its filled states, over all its element's atoms, and its marks are the means around their 10% and 90% points. Its count includes its share of the bonds, so a formally empty shell has one too.", "What a shell has below the lowest energy that is counted, as in the 2s bands of N, O and F, is left out, so its count can be short.", "Energies are from the valence-band top, and states are counted down to −12 eV. A shell may have gaps between its marks, so its centre is a mean and needn't be a level. Weight in a distant band can pull a mark far out, and the centre too.", "The shares of the highest filled and the lowest empty state are means over any states that are degenerate with them. Those within 0.3 eV can differ, since a flatter band nearby can outweigh that state.", "The rest of the states lies in shells that aren't named, such as most elements' outer s, or in no orbital, as between the atoms.", "The remaining notes are on the crystal's structure and ground state.", "In a crystal of molecules, the gap in r²SCAN+rVV10 was typically 35 to 45% narrower than by G₀W₀ in our tests."], "values": {"filled_shells": {"C 2p": {"electrons_per_atom": 2.8, "centre_eV": -4.55, "lower_mark_eV": -9.7, "upper_mark_eV": -0.6}, "H 1s": {"electrons_per_atom": 0.7, "centre_eV": -5.3, "lower_mark_eV": -9.6, "upper_mark_eV": -2.5}, "O 2p": {"electrons_per_atom": 3.8, "centre_eV": -5.37, "lower_mark_eV": -9.9, "upper_mark_eV": -1.8}, "N 2p": {"electrons_per_atom": 3.4, "centre_eV": -3.19, "lower_mark_eV": -8.9, "upper_mark_eV": -0.2}}, "shares_within_0.3_eV_of_the_valence_band_top_percent": {"C 2p": 44, "N 2p": 40, "H 1s": 4, "O 2p": 2, "the rest": 9}, "shares_within_0.3_eV_of_the_conduction_band_bottom_percent": {"N 2p": 50, "C 2p": 33, "O 2p": 13, "the rest": 3}, "shares_of_the_highest_filled_state_percent": {"N 2p": 58, "C 2p": 23, "H 1s": 6, "the rest": 13}, "shares_of_the_lowest_empty_state_percent": {"N 2p": 48, "C 2p": 36, "O 2p": 12, "the rest": 4}}, "structure": {"cell": {"a": 12.742, "b": 21.523, "c": 7.574}, "sites": [["C", "16b", 0.017, 0.1723, 0.007], ["C", "16b", 0.0322, 0.1308, 0.869], ["C", "16b", 0.0441, 0.4795, 0.8367], ["C", "16b", 0.0672, 0.2297, 1], ["C", "16b", 0.0968, 0.1481, 0.7299], ["C", "16b", 0.1072, 0.4567, 0.9848], ["H", "16b", -0.0051, 0.0857, 0.8682], ["H", "16b", 0.0323, 0.3393, 0.6187], ["H", "16b", 0.0575, 0.2632, 0.106], ["H", "16b", 0.1111, 0.1163, 0.6216], ["O", "8a", 0, 0, 0.0712], ["N", "16b", 0.0697, 0.4675, 0.6731], ["N", "16b", 0.1213, 0.4973, 0.1169]], "relaxed_in": "r²SCAN+rVV10", "starting_structure": "a measured one from the Crystallography Open Database"}, "ground_state": {"method": "r²SCAN+rVV10", "program": "our DFT code", "energy_above_hull_meV_per_atom": 351, "magnetic_order": "none"}, "notes_on_the_results": {"notes": ["The remaining notes are on the crystal's structure and ground state.", "Its volume ends 7% smaller than in the measured structure from which it began. The calculation leaves out thermal and zero-point expansion."]}, "run_times": {"this_property": ["Our DFT code, r²SCAN+rVV10 single point with density of states (50 atoms, 4×4×4 k-mesh, 9×9×9 k-mesh for the density of states): 3.1 min on 16 vCPUs (AMD EPYC)."]}}